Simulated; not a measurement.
{"formula": "Sr3Al2Si4", "space_group": "C2/m", "property": "Bader charges", "method": {"name": "r²SCAN, with Bader's analysis of the density", "program": "our DFT code", "known_error": "In our tests on over 100 crystals, our DFT code's and VASP's mean charges of an element differed by 0.01 e in the median, and by about 0.3 e at most, in perchlorates, where our DFT code's match a calculation with all the electrons."}, "notes": ["Sites are numbered by element in the order of the structure's list, and are given only where an element's atoms differ by 0.05 e or more.", "A Bader charge is not an oxidation state: in a salt it's usually smaller, and in an alloy it also counts how the atoms share the space.", "Our own script averages the atoms' charges, and gives any maximum of the density on a bond between two like atoms of a non-metal or metalloid to those atoms.", "Electrons between the atoms, as in an electride, count as an atom's unless the density has a maximum there."], "structure": {"cell": {"a": 12.592, "b": 4.119, "c": 8.744, "beta": 109.75}, "sites": [["Sr", "2a", 0, 0, 0], ["Sr", "4i", 0.3973, 0, 0.3158], ["Al", "4i", 0.2953, 0, 0.6541], ["Si", "4i", 0.1115, 0, 0.3935], ["Si", "4i", 0.281, 0, 0.9449]], "relaxed_in": "r²SCAN", "starting_structure": "a calculated one from the Alexandria database"}, "values": {"mean_charges_e": {"Sr": 1.33, "Al": 1.62, "Si": -1.81}, "charges_of_unlike_sites_e": {"Si1": -2.36, "Si2": -1.26}, "mean_basin_volumes_Å3": {"Sr": 19.8, "Al": 9.8, "Si": 33.7}}, "ground_state": {"method": "r²SCAN", "program": "our DFT code", "energy_above_hull_meV_per_atom": 11, "magnetic_order": "none"}, "run_times": {"this_property": ["Our DFT code, r²SCAN single point with Bader charges (9 atoms, 480 k-points): 8 s on 16 vCPUs (AMD EPYC)."]}}